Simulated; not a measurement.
{"formula": "Lu3Al5O12", "space_group": "Ia-3d", "property": "Bader charges", "method": {"name": "r²SCAN, with Bader's analysis of the density", "program": "our DFT code", "known_error": "In our tests on over 100 crystals, our DFT code's and VASP's mean charges of an element differed by 0.01 e in the median, and by about 0.3 e at most, in perchlorates, where our DFT code's match a calculation with all the electrons."}, "notes": ["A Bader charge is not an oxidation state: in a salt it's usually smaller, and in an alloy it also counts how the atoms share the space.", "Our own script averages the atoms' charges, and gives any maximum of the density on a bond between two like atoms of a non-metal or metalloid to those atoms.", "The remaining notes are on the crystal's structure and ground state.", "The gap in r²SCAN is typically 20 to 30% too narrow, by our tests."], "values": {"mean_charges_e": {"Lu": 2.23, "Al": 2.57, "O": -1.63}, "mean_basin_volumes_Å3": {"Lu": 11.3, "Al": 3.4, "O": 13.3}}, "structure": {"cell": {"a": 11.898}, "sites": [["Lu", "24c", 0.125, 0, 0.25], ["Al", "16a", 0, 0, 0], ["Al", "24d", 0.375, 0, 0.25], ["O", "96h", 0.0298, 0.0522, 0.6495]], "relaxed_in": "r²SCAN", "starting_structure": "a calculated one from the Materials Project"}, "ground_state": {"method": "r²SCAN", "program": "our DFT code", "energy_above_hull_meV_per_atom": 0, "magnetic_order": "none"}, "run_times": {"this_property": ["Our DFT code, r²SCAN single point with Bader charges (80 atoms, 4×4×4 k-mesh): 37 s on 16 vCPUs (AMD EPYC)."]}}